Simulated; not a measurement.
{"formula": "SrPt2AlGe", "space_group": "P4/nmm", "property": "electric field gradients and quadrupole couplings", "method": {"name": "r²SCAN", "program": "dft", "known_error": "These runs use's own PAW data, which differ from the ground state's."}, "notes": ["The gradients are for atoms at rest. Vzz is the tensor's principal value of largest size. A coupling is the size of eQVzz/h, for the isotope's tabulated quadrupole moment Q (Stone, IAEA, INDC(NDS)-0833, 2021). A site's number counts its element's sites in the structure's order.", "Spin–orbit coupling is left out, which can move the gradients at and beside Pt. In our tests it moved some heavy elements' by next to nothing, and Bi's in Bi₂Se₃ by over half."], "caution": "Some of these results are doubtful; see the notes after them.", "structure": {"origin_choice": 2, "cell": {"a": 4.286, "c": 10.685}, "sites": [["Sr", "2c", 0.25, 0.25, 0.2454], ["Pt", "2a", 0.75, 0.25, 0], ["Pt", "2c", 0.25, 0.25, 0.6297], ["Al", "2b", 0.75, 0.25, 0.5], ["Ge", "2c", 0.25, 0.25, 0.8728]], "relaxed_in": "r²SCAN", "starting_structure": "a calculated one from the Open Quantum Materials Database"}, "values": {"sites": {"Sr": {"Vzz_1e21_V_per_m2": 1.28, "asymmetry": 0.0, "isotope": "87Sr", "quadrupole_coupling_size_MHz": 9.43, "highest_NQR_line_MHz": 1.57}, "Pt1": {"Vzz_1e21_V_per_m2": 5.19, "asymmetry": 0.0, "Vzz_axis": "along c"}, "Pt2": {"Vzz_1e21_V_per_m2": -7.81, "asymmetry": 0.0, "Vzz_axis": "along c (towards a neighbouring Ge)"}, "Al": {"Vzz_1e21_V_per_m2": -0.82, "asymmetry": 0.0, "isotope": "27Al", "quadrupole_coupling_size_MHz": 2.92, "highest_NQR_line_MHz": 0.875}, "Ge": {"Vzz_1e21_V_per_m2": -1.19, "asymmetry": 0.0, "isotope": "73Ge", "quadrupole_coupling_size_MHz": 5.64, "highest_NQR_line_MHz": 0.94}}}, "ground_state": {"method": "r²SCAN", "program": "dft", "energy_above_hull_meV_per_atom": 78, "magnetic_order": "none"}, "notes_on_the_results": {"notes": ["At Pt1, a coarser mesh of k-points changes the gradient by 5%.", "By Löwdin's projections in the DFT code, Pt1's d orbitals hold 9.00 electrons, and dxy + dx²−y² − (dxz + dyz)/2 − dz² is −0.04, with z along the axis of Vzz; Pt2's d orbitals hold 9.08 electrons, and dxy + dx²−y² − (dxz + dyz)/2 − dz² is +0.05, with z along the axis of Vzz. These counts move charge from anions to cations, so they compare only between sites with like neighbours, and to about 0.03 electron. A positive imbalance makes Vzz more positive, but uneven p orbitals, which aren't counted, often outweigh it.", "The gradient at Pt1 and Pt2 is what is left of large parts that cancel.", "At Sr, Al and Ge, a coarser mesh of k-points may change the gradient by up to a quarter, or by 0.04 × 10²¹ V/m² where it is small.", "We haven't compared a gradient at Pt1 and Pt2 with measurement, so the known error doesn't cover it."]}, "run_times": {"this_property": ["r²SCAN single point with electric field gradients (10 atoms, 1,960 k-points): 3.2 min on 4 vCPUs (Intel Xeon).", "r²SCAN single point with electric field gradients on a coarser k-mesh as a check (10 atoms, 968 k-points): 20 s on 4 vCPUs (AMD EPYC).", "r²SCAN single point (10 atoms, 432 k-points): 26 s on 4 vCPUs (AMD EPYC).", "Together these used 16 vCPU-minutes."]}}